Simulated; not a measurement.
{"subject": "Diffusion of one Ru adatom on W(110) with Pb in a quarter of its top layer", "series": ["Adatoms on W(110) with Pb in a quarter of its top layer, in which the adatom changes", "Ru adatoms on W(110), with a solute in a quarter of its top layer, in which the solute changes"], "substrate": "The cell has Pb₄W₆₀ and one adatom, in 10.95 × 10.95 Å at 109°, and is 22.2 Å high. It was cut from the bcc crystal (a = 3.162 Å in r²SCAN+rVV10), with close-packed rows along x, and its lowest 32 atoms are held. The added element's arrangement is a chosen model, p(2×2), and wasn't compared with others, such as mixed, clustered or misfitted ones. The clean slab was relaxed in each semilocal method, also from one random shake, which found nothing lower by over 0.02 eV. No other reconstruction was tried, whatever the real face does.", "method": {"r²SCAN+rVV10": "Plane-wave PAW in the DFT code, with a cutoff of 450 eV (the middle of a smooth one), 3 × 3 k-points centred on Γ, Gaussian smearing of 0.15 eV extrapolated to zero, and a dipole correction. Spin is collinear, with a free moment. Each site and saddle is converged to 0.03 eV/Å on DFT's own forces, and each saddle's DFT curvature along its path is negative or nearly zero, unless a doubt says otherwise. Forces had an SCF tolerance of 1e-6 eV an atom, which is looser than the default. Each energy had the default, and the program's search for lower electronic states.", "PBEsol": "Converged in the same way at its own lattice constant (-0.2%), with a cutoff of 420 eV. Its points began at r²SCAN+rVV10's, and it had no search of its own for other sites or paths.", "RPBE": "Converged in the same way at its own lattice constant (+1.1%), with a cutoff of 420 eV. Its points began at r²SCAN+rVV10's, and it had no search of its own for other sites or paths.", "search": "The learned potential PET-MAD-S v1.6.0, corrected to this case's 37 r²SCAN+rVV10 points, proposed the structures. From 14 unlike places it found 3 sites and traced 5 paths between sites, and 2 exchanges with one surface atom, of which DFT followed the lowest if it came within about 0.6 eV of the hops. Every energy here is DFT's, but which sites a saddle joins, and the stability of each point in other directions, rest on that corrected potential.", "left_out": "The energies have no zero-point or thermal part, and no spin–orbit coupling. The cell is neutral, and the surface has no defects but those named."}, "known_errors": ["No measurement on a strained, capped, alloyed or partly covered metal was compared. Against 87 measured barriers on flat faces, mostly of metals, r²SCAN+rVV10's median error is 26% (0.08 eV), more often too high than too low, which misses our mark of 20%. Between cases that share an adatom or a substrate and differ by over 0.1 eV, it has the right order in 169 of 186 pairs, with a mean error of 47% of the mean difference. The measurements have errors too, and those of different laboratories sometimes differ severalfold. On the 67 that all three have, the median errors are 25% in r²SCAN+rVV10, 26% in PBEsol and 19% in RPBE.", "Against 26 measured adsorption energies of metal atoms, nearly all on metals, r²SCAN+rVV10's median error is 26% (0.53 eV; always guessing the measured median gives 15%), and it binds too strongly in 21. That misses our mark of 10%.", "A harder search from other starts, begun on another potential, was made for 24 random cases of this sort. It changed none of 31 barriers by over 0.03 eV, and 2 more had a value in only one of the searches. Rearranged structures are only met by chance, and it met one over 0.1 eV below the usual search's lowest in 1 of those cases. In one its lowest site was 1.6 eV (20%) higher.", "In 15 random cases on flat metals, two more layers with a finer k-mesh and more vacuum changed barriers by a mean of 0.01 eV (2% of their mean size) and at most 0.03 eV, and adsorption energies by a mean of 0.04 eV (1% or less of their mean size) and at most 0.14 eV. In 1 case the larger cell gave no barrier. In one more the two cells' lowest sites were unlike structures, 2.8 eV apart.", "In 11 random cases on flat metals, a wider cell changed barriers by a mean of 0.01 eV (3% of their mean size) and at most 0.07 eV, and adsorption energies by a mean of 0.04 eV (1% of their mean size) and at most 0.11 eV. In one more the two cells' lowest sites were unlike structures, 1.1 eV apart."], "meanings": "An adsorption energy is from the clean slab and the free atom, and is negative where the atom binds. A barrier for hopping is the highest saddle on the lowest route that was found from the adatom's lowest site to a copy of it, less that site's energy. A structure counts as rearranged, and not as a site, if an atom of the slab has left its place, or if the adatom lies over 2 Å below where it would touch the slab from above (by covalent radii). In an exchange the adatom takes a surface atom's place, and that atom becomes the adatom. Its barrier also counts from the lowest site.", "doubts": ["Some of these results are doubtful; see the notes after them."], "energies_eV": {"barrier for hopping, in the easiest direction": {"r²SCAN+rVV10": 1.552, "PBEsol": 1.558, "RPBE": 1.412}, "barrier for exchange with a surface atom": {"r²SCAN+rVV10": 1.232, "PBEsol": 1.376, "RPBE": 1.106}, "adsorption energy": {"r²SCAN+rVV10": -5.617, "PBEsol": -6.629, "RPBE": -5.245}, "energy after an exchange, from the adatom's lowest site": {"r²SCAN+rVV10": -1.709}, "adsorption energy in the rearranged structure": {"r²SCAN+rVV10": -7.721}}, "agreement_between_methods": ["The barrier for hopping spans 0.146 eV among these 3 methods, or 10% of their mean size.", "The adsorption energy spans 1.384 eV among these 3 methods, or 24% of their mean size.", "Of the easiest hop and exchange, exchange is lower in r²SCAN+rVV10, PBEsol and RPBE.", "They agree on the sign of each energy that more than one of them gives."], "rates_per_second": {"about": "At 25, 100, 250 and 400 °C, for crossing one copy of that saddle from the site that its barrier counts from, by transition-state theory with no tunnelling or recrossing. Every method takes r²SCAN+rVV10's prefactors, which treat the adatom alone, on a held slab, as a quantum harmonic oscillator. The prefactors haven't been checked against measurements, and an error of 0.1 eV in a barrier changes a rate 49-fold at 25 °C and 5.6-fold at 400 °C.", "hopping, in the easiest direction": {"prefactor": "1.4e12, 1.4e12, 1.4e12, 1.4e12 (from vibrations of 2.4, 3.0 and 6.4 THz at the site, and 4.3 and 7.2 THz across the saddle)", "r²SCAN+rVV10": "8.3e-15, 1.6e-9, 1.6e-3, 3.5e0", "PBEsol": "6.6e-15, 1.3e-9, 1.4e-3, 3.1e0", "RPBE": "1.9e-12, 1.2e-7, 3.6e-2, 3.9e1", "fastest_over_slowest": "2.9e2, 94, 25, 12"}, "exchange with a surface atom": {"prefactor": "1.4e12, 1.4e12, 1.4e12, 1.4e12 (assumed to be that for hopping in the easiest direction, so these rates may be tenfold off or more)", "r²SCAN+rVV10": "2.1e-9, 3.3e-5, 1.9e0, 8.6e2", "PBEsol": "7.8e-12, 3.7e-7, 8.0e-2, 7.2e1", "RPBE": "2.9e-7, 1.6e-3, 3.2e1, 7.5e3", "fastest_over_slowest": "3.7e4, 4.4e3, 4.0e2, 1.1e2"}}, "routes_in_r²SCAN+rVV10": {"barrier for hopping, in the easiest direction": "Routes of this height span the whole plane. On the corrected potential one of them has 4 moves, of 1.8, 0.5, 0.5 and 3.0 Å, and advances by (5.5, 0.0) Å.", "barrier for exchange with a surface atom": "On the corrected potential the Pb atom that is pushed out ends 4.4 Å from where the adatom was."}, "sites_and_saddles_in_r²SCAN+rVV10": {"lowest site": {"place": "0.3 Å from a threefold site", "nearest_neighbours_A": "2 W at 2.45, 1 W at 2.55", "height_over_the_clean_slab's_outermost_atom_A": 0.94, "most_displaced_atom_of_the_slab": "Pb, by 0.15 Å", "adatom's_Bader_charge_e": -0.63, "adatom's_Hirshfeld_moment_muB": 0.44, "cell's_moment_muB": 0.52, "change_in_the_work_function_eV": -0.25, "atoms_around_the_adatom_A": "Ru 0.00 0.00 0.00; W 0.55 1.59 -1.79; W -1.32 -1.05 -1.79; W 1.49 -1.05 -1.78; Pb -2.29 1.62 -0.81; Pb 3.29 1.65 -0.91; Pb -0.46 -3.66 -0.91; W -0.42 0.29 -3.93"}, "saddle of the hop": {"energy_over_the_lowest_site_eV": 1.552, "place": "0.7 Å from the site atop an atom", "nearest_neighbours_A": "1 W at 2.19", "height_over_the_clean_slab's_outermost_atom_A": 1.14, "most_displaced_atom_of_the_slab": "Pb, by 0.44 Å", "adatom's_Bader_charge_e": -0.37, "adatom's_Hirshfeld_moment_muB": 0.0, "change_in_the_work_function_eV": -0.13, "adatom's_rough_share_of_the_motion_along_the_path": 0.91, "atoms_around_the_adatom_A": "Ru 0.00 0.00 0.00; W 0.25 -0.68 -2.07; Pb -0.68 2.34 -0.90; W -2.46 -0.59 -1.98; Pb 1.12 -3.17 -0.88; W 2.07 1.97 -2.01; W 2.99 -0.61 -1.99; W -1.54 -3.17 -2.06"}, "saddle of the exchange": {"energy_over_the_lowest_site_eV": 1.232, "nearest_neighbours_A": "2 W at 2.36", "height_over_the_clean_slab's_outermost_atom_A": 0.78, "most_displaced_atom_of_the_slab": "Pb, by 1.94 Å, with its neighbours 1 Ru at 2.76, 2 W at 2.85 Å", "adatom's_Bader_charge_e": -0.45, "adatom's_Hirshfeld_moment_muB": 0.7, "cell's_moment_muB": 0.75, "change_in_the_work_function_eV": 0.13, "adatom's_rough_share_of_the_motion_along_the_path": 0.53, "atoms_around_the_adatom_A": "Ru 0.00 0.00 0.00; W -0.20 -1.72 -1.61; W 1.55 0.76 -1.61; Pb -2.21 1.56 0.54; W 2.56 -1.81 -1.64; W 0.79 3.34 -1.65; W -2.89 -1.86 -1.65; W 0.73 -0.52 -3.82; W -1.87 3.33 -1.67; W -3.76 0.65 -1.67"}, "end of the exchange": {"energy_over_the_lowest_site_eV": -1.709, "nearest_neighbours_A": "2 W at 2.63, 2 W at 2.64, 2 W at 2.83, 1 Pb at 2.93, 1 W at 3.01, 1 W at 3.07", "height_over_the_clean_slab's_outermost_atom_A": -0.92, "most_displaced_atom_of_the_slab": "Pb, by 2.23 Å, with its neighbours 2 W at 2.87, 1 Ru at 2.93 Å", "place": "in the place of the atom that it pushed out", "adatom's_Bader_charge_e": -0.72, "adatom's_Hirshfeld_moment_muB": 0.0, "change_in_the_work_function_eV": 0.1, "atoms_around_the_adatom_A": "Ru 0.00 0.00 0.00; W 0.88 1.34 -2.09; W -0.97 -1.28 -2.09; W 2.63 0.03 0.05; W 0.85 -2.50 0.05; W -2.83 -0.06 0.05; W -0.88 2.69 0.05; Pb -1.46 1.03 2.32; W 1.77 -1.25 -2.09; W -1.84 1.30 -2.09; W -1.86 -2.55 0.05; W 1.78 2.61 0.05"}, "rearranged structure": {"energy_over_the_lowest_site_eV": -2.103, "nearest_neighbours_A": "1 W at 2.58, 1 W at 2.62, 1 W at 2.65, 1 W at 2.67, 1 W at 2.72, 1 Pb at 2.87, 1 W at 2.97, 1 W at 3.08", "height_over_the_clean_slab's_outermost_atom_A": -0.93, "most_displaced_atom_of_the_slab": "W, by 2.74 Å, with its neighbours 1 W at 2.64, 1 W at 2.66, 1 W at 2.70, 1 W at 2.71, 1 W at 2.75, 1 Pb at 2.87, 1 Pb at 2.97, 1 W at 3.08, 1 W at 3.12, 1 W at 3.13 Å", "adatom's_Bader_charge_e": -0.72, "adatom's_Hirshfeld_moment_muB": 0.0, "change_in_the_work_function_eV": 0.16, "atoms_around_the_adatom_A": "Ru 0.00 0.00 0.00; W -0.80 -1.30 -2.08; W -2.61 0.02 0.15; W 1.06 1.29 -2.06; W -0.76 2.55 0.08; W 1.00 -2.52 0.07; Pb 2.73 -0.02 0.87; W -1.69 1.29 -2.08; W -1.73 -2.55 0.05; W 1.92 -1.29 -2.07; W 1.94 2.62 0.04"}}, "clean_surface": {"work_function_eV": {"r²SCAN+rVV10": 4.27, "PBEsol": 4.27, "RPBE": 3.98}}, "free_atom": {"moment_muB": {"r²SCAN+rVV10": 4.0, "PBEsol": 4.0, "RPBE": 4.0}}, "notes_on_the_results": {"doubts": ["The search met a structure in which the atom has gone beneath the surface, or displaced or reacted with its atoms, and which is 2.10 eV lower in r²SCAN+rVV10. So any barriers are those of a metastable adatom, and the barrier to that structure, which wasn't calculated, may be lower."]}, "run_times": ["r²SCAN+rVV10 relaxation of a bulk metal in the DFT code (1 atoms): 9 s on 8 vCPUs (AMD EPYC).", "r²SCAN+rVV10 relaxation of a clean slab (64 atoms): 468 s on 16 vCPUs (AMD EPYC).", "search for sites and paths on the learned potential PET-MAD-S v1.6.0 (65 atoms): 300 s on 8 vCPUs (Intel Xeon).", "r²SCAN+rVV10 single points that steer the search in the DFT code, 9 runs (65 atoms): 141 to 645 s each on 16 vCPUs (AMD EPYC, AMD EPYC 9755, Intel Xeon).", "search for sites and paths on the learned potential PET-MAD-S v1.6.0, corrected to the DFT points so far, 3 runs (65 atoms): 308 to 945 s each on 8 vCPUs (AMD EPYC).", "r²SCAN+rVV10 points that settle a minimum, and its search for lower states, in the DFT code, 3 runs (65 atoms): 457 to 994 s each on 16 vCPUs (AMD EPYC, Intel Xeon).", "r²SCAN+rVV10 points that settle a saddle, and its search for lower states, in the DFT code, 2 runs (65 atoms): 704 to 1,681 s each on 16 vCPUs (AMD EPYC, AMD EPYC 9755).", "r²SCAN+rVV10 single point of a clean slab, with the search for lower states, in the DFT code (64 atoms): 871 s on 16 vCPUs (AMD EPYC 9755).", "r²SCAN+rVV10 states of a free atom in the DFT code (1 atoms): 40 s on 8 vCPUs (AMD EPYC).", "r²SCAN+rVV10 single points for the adatom's vibrations in the DFT code, 2 runs (65 atoms): 577 to 684 s each on 16 vCPUs (Intel Xeon, Intel Xeon Platinum 8375C).", "PBEsol relaxation of a bulk metal in the DFT code (1 atoms): 8 s on 8 vCPUs (AMD EPYC).", "PBEsol relaxation of a clean slab, 2 runs (64 atoms): 50 to 283 s each on 16 vCPUs (AMD EPYC 9755, Intel Xeon).", "PBEsol single point of a clean slab, with the search for lower states, in the DFT code (64 atoms): 307 s on 16 vCPUs (Intel Xeon 6975P-C).", "PBEsol states of a free atom in the DFT code (1 atoms): 14 s on 8 vCPUs (AMD EPYC).", "PBEsol points that settle a minimum, and its search for lower states, in the DFT code (65 atoms): 488 s on 16 vCPUs (Intel Xeon 6975P-C).", "PBEsol points that settle a saddle, and its search for lower states, in the DFT code, 2 runs (65 atoms): 537 to 542 s each on 16 vCPUs (AMD EPYC, Intel Xeon).", "RPBE relaxation of a bulk metal in the DFT code (1 atoms): 7 s on 8 vCPUs (AMD EPYC).", "RPBE relaxation of a clean slab, 2 runs (64 atoms): 42 to 316 s each on 16 vCPUs (AMD EPYC, Intel Xeon).", "RPBE single point of a clean slab, with the search for lower states, in the DFT code (64 atoms): 312 s on 16 vCPUs (Intel Xeon).", "RPBE states of a free atom in the DFT code (1 atoms): 16 s on 8 vCPUs (AMD EPYC).", "RPBE points that settle a minimum, and its search for lower states, in the DFT code (65 atoms): 418 s on 16 vCPUs (AMD EPYC).", "RPBE points that settle a saddle, and its search for lower states, in the DFT code, 2 runs (65 atoms): 389 to 1,611 s each on 16 vCPUs (AMD EPYC, Intel Xeon)."]}